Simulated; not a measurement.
{"formula": "CaNi", "space_group": "P6_3/mmc", "property": "orbital make-up of the electronic states", "method": {"name": "r²SCAN+rVV10, with Löwdin's projections of the states", "program": "our DFT code", "known_error": "In our tests on 61 crystals, our DFT code and VASP agreed within 0.05 eV on a centre and 1 point on a share nine times in ten, but another choice of orbitals often changes a share by 10 to 60% of itself, and typically moves a centre by 0.1 eV, or by 0.3 for an early metal's d and 0.7 for a metal's p."}, "notes": ["Our DFT code projects the states on free atoms' orbitals, made orthogonal by Löwdin's method, and our own script averages over energy, so counts and shares are approximate.", "A shell's centre is the mean energy of the middle 80% of its filled states, over all its element's atoms, and its marks are the means around their 10% and 90% points. Its count includes its share of the bonds, so a formally empty shell has one too.", "Energies are from the Fermi level, and states are counted down to −12 eV. A shell may have gaps between its marks, so its centre is a mean and needn't be a level. Weight in a distant band can pull a mark far out, and the centre too.", "Densities of states are of both spins, and are converged to about 5%, except beside narrow peaks and in dips. Those at the Fermi level are averaged over about 0.1 eV, so beside a steep edge they take in its tail.", "The rest of the states lies in shells that aren't named, such as most elements' outer s, or in no orbital, as between the atoms. Most metals' empty p shells aren't projected on, so their neighbours' counts and shares take in part of that weight.", "The empty d shell of Ca is projected on for the shares, and not for the counts.", "The d shell of Ca is wide enough to take in part of the neighbours' states, so its weight at the Fermi level can be too high."], "caution": "The crystal's structure or ground state is in some doubt; see the notes after the results.", "values": {"filled_shells": {"Ni 3d": {"electrons_per_atom": 9.0, "centre_eV": -1.9, "lower_mark_eV": -3.0, "upper_mark_eV": -0.7}}, "states_at_the_fermi_level_per_eV_per_atom": 0.67, "mean_states_per_eV_per_atom_in_ranges_from_the_fermi_level": {"−1.5 to 0 eV": 1.28, "−0.3 to 0 eV": 0.56, "0 to 0.3 eV": 0.66, "0 to 1.5 eV": 0.7}, "shares_at_the_fermi_level_percent": {"Ni 3d": 45, "Ca 3d": 29, "the rest": 26}, "states_at_the_fermi_level_per_eV_per_atom_of_its_element": {"Ca 3d": 0.38, "Ni 3d": 0.6}}, "structure": {"cell": {"a": 3.918, "c": 14.636}, "sites": [["Ca", "4f", "1/3", "2/3", 0.6209], ["Ni", "2b", 0, 0, 0.25], ["Ni", "2c", "1/3", "2/3", 0.25]], "relaxed_in": "r²SCAN+rVV10", "starting_structure": "a calculated one from the Alexandria database"}, "ground_state": {"method": "r²SCAN+rVV10", "program": "our DFT code", "energy_above_hull_meV_per_atom": 7, "magnetic_order": "ferromagnetic", "kind_of_order_is_decided_in_this_method": false}, "notes_on_the_results": {"notes": ["Within 1.5 eV of the Fermi level the density of states, per eV and atom and averaged over about 0.1 eV, is highest (2.38) at −0.75 eV. It stays above half of that from −1.03 to −0.48 eV. Within 1.5 eV of the Fermi level it is lowest (0.38) at −0.30 eV.", "The remaining notes are on the crystal's structure and ground state.", "The magnetic order is undecided, since the lowest states are too close to rank with confidence. DFT often gives a metal weak moments that the real one lacks, so this one's may not be real."]}, "run_times": {"this_property": ["Our DFT code, r²SCAN+rVV10 single point with density of states, 2 runs (8 atoms, 363 k-points, 1,805-point k-mesh for the density of states, spin-polarised): 30 to 32 s each on 16 vCPUs (AMD EPYC).", "Of these, the runs added for the analysis of the shells (methods run: r²SCAN+rVV10) used 8.5 vCPU-minutes.", "Of these, the runs added for the analysis of the Fermi level (methods run: r²SCAN+rVV10) used 8.0 vCPU-minutes.", "A calculation may also rest on runs that weren't added for it."]}}